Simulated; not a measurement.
{"material": "amorphous SiO₂/largely crystalline HfO₂ with an oxide layer of 75% Ag and 25% C", "family": "dipole layers between amorphous silica and largely crystalline hafnia", "design": {"dopant": "C", "codopant": "Ag", "share": 75}, "added_cations_1e14_per_cm2": {"Ag": 5.44, "C": 1.81}, "method": "Learned potentials made this structure. NEP89 quenched the two films, and PET-MAD relaxed them, and then, with every mass set to 25 u, melted the middle of the stack at 5000 K, held it at 3200 K for 4.5 ps, cooled it to 1400 K in 9 ps and then to 100 K, and relaxed it. r²SCAN at 500 eV (PAW, Γ point, dipole correction) then relaxed it for up to 12 steps, towards 0.12 eV/Å. Atoms tagged 0 stayed where the potentials put them, and those tagged 2 moved as one body. The undoped stacks' and crystalline oxides' values were calculated beforehand in the DFT code, with the same PAW files. A threshold shift is the vacuum step of a blank, which is the same stack with a layer of HfO₂, less this stack's. In trials with C alone, no chain of bonds joined the silica to the hafnia in 12 of 16 cells. The shift of such a cell is that of two separate faces with the oxide between them, and not of a bonded gate stack. About half of the carbon was free CO₂.", "check_against_measurements": "This method missed its check: for six elements, differences between mean shifts were 0.32 V off, where 0.25 was allowed and predicting no change gives 0.44. That supports a large change's direction, and not its size. The other quantities are unchecked. No measured shift was compared for Ag. No measured shift was compared for C.", "limits": "There is no silicon channel, gate metal or fixed charge, and the layer was put at the interface by hand. The potentials have no explicit long-range electrostatics. PET-MAD's energies favour large dipoles more than r²SCAN's do, so it probably exaggerates differences between layers. The slab's free faces can set its gap. The melt's height is fixed by an assumed volume for each oxide, which the added thickness mostly repeats.", "note": "This is one small glass. Its step scatters from glass to glass by 0.6 to 1.2 V, depending on the layer, so only the mean of many is a prediction. A state's shares are as the DFT code divides it among the atoms, and another division would give other shares.", "zero_of_the_shifts": "The blank only adds HfO₂ to HfO₂, which should shift nothing, yet its vacuum step lies 0.26 ± 0.05 V from that of the stack with no layer, for an unknown cause. So the zero of these shifts is unsure by about that much, and those from the blank were mostly more negative than the measured ones.", "threshold_shift_of_all_cells_V": {"mean": -0.906, "standard_error": 0.093, "cells": 125, "mean_from_the_stack_with_no_layer": -0.631}, "r2SCAN": {"vacuum_step_hafnia_less_silica_eV": 0.135, "slab_gap_eV": 2.662, "highest_filled_state_shares": {"Si": 0.01, "O": 0.4, "Hf": 0.02, "Ag": 0.57, "C": 0.0}, "lowest_empty_state_shares": {"Si": 0.1, "O": 0.49, "Hf": 0.01, "Ag": 0.39, "C": 0.0}, "threshold_shift_V": -1.74, "largest_force_left_eV_per_angstrom": 0.259, "dopants": {"Ag": {"effective_coordination_number": 3.07, "oxygen_bond_angstrom": 2.297, "share_of_its_oxygens_on_Si": 0.44, "share_of_its_oxygens_on_Hf": 0.69}, "C": {"effective_coordination_number": 2.5, "oxygen_bond_angstrom": 1.223, "share_of_its_oxygens_on_Si": 0.0, "share_of_its_oxygens_on_Hf": 0.6}}, "Si_O_Si_bridges": 43, "oxygens_on_one_Si": 10, "O_O_bonds": 0}, "structure_from_the_learned_potentials": {"cell_angstrom": [10.5, 10.5, 29.0], "elements": "Si Si O O Si O O Si O Si Si Si O O O O Si Si O O O O Si O O O O O Si O Si O O O O O Si O Si O Si O O O O O O O O O Si O Si Si Si Si O Si O O O O O Si Si O O O O O O Si O Hf O Hf O O O O O O O O O Hf O Hf Hf O O O O O O Hf Hf O Hf Hf O O O O O O Hf Hf O Hf Hf Hf O O Hf O Hf O O Hf O Hf O O Hf Hf O Hf O O O O O O Hf O O O O Hf O Hf O O O O Ag O Ag C O Ag C Ag O O Ag O Ag", "tags": "011000010001101000101101010110100101011010111000000101110001111011010101222121111121211212211212111121122221112122212222222212112221112211221111111111111111111", "positions_angstrom": [[4.136, 7.156, 6.361], [6.884, 7.39, 13.062], [5.688, 3.048, 12.742], [8.192, 3.64, 8.679], [0.783, 10.255, 6.013], [3.46, 0.611, 9.045], [5.888, 6.121, 8.579], [4.517, 6.209, 11.662], [10.328, 5.417, 7.958], [1.398, 2.364, 6.506], [1.23, 7.497, 5.932], [5.059, 9.422, 15.681], [8.292, 7.154, 12.216], [1.045, 3.868, 6.082], [3.349, 2.515, 10.598], [9.166, 0.664, 8.878], [3.33, 0.616, 7.437], [4.938, 7.411, 8.976], [5.693, 6.3, 12.732], [4.761, 0.127, 6.898], [5.731, 1.741, 10.269], [4.122, 8.141, 15.492], [5.347, 4.935, 7.557], [4.314, 0.073, 11.643], [4.253, 4.158, 8.467], [6.794, 0.689, 12.411], [7.31, 9.97, 7.114], [1.524, 6.988, 9.832], [9.295, 6.438, 11.204], [4.71, 5.647, 6.242], [8.721, 3.554, 10.19], [0.608, 2.029, 7.887], [0.932, 1.259, 5.377], [0.941, 0.705, 10.374], [3.703, 7.352, 7.92], [4.661, 4.799, 10.912], [5.804, 9.42, 7.182], [7.892, 2.698, 11.236], [0.46, 7.56, 17.839], [8.168, 1.87, 6.732], [0.022, 1.505, 9.342], [9.794, 10.191, 6.609], [9.608, 7.294, 20.286], [6.226, 8.705, 12.369], [2.926, 6.327, 12.174], [0.265, 6.257, 5.489], [1.03, 7.616, 7.561], [5.348, 8.243, 6.114], [2.071, 10.156, 7.031], [5.714, 8.797, 8.686], [7.937, 3.423, 7.106], [10.184, 2.888, 10.143], [8.584, 0.428, 7.356], [4.231, 1.148, 10.378], [3.622, 3.995, 9.982], [1.733, 5.987, 11.113], [6.418, 3.913, 6.929], [10.377, 4.962, 6.395], [2.784, 7.264, 5.504], [4.524, 7.376, 10.52], [4.552, 0.129, 16.667], [2.141, 4.65, 10.285], [0.117, 4.454, 15.909], [0.256, 6.779, 8.726], [5.602, 10.149, 12.665], [8.711, 5.026, 10.804], [2.973, 2.084, 6.808], [9.557, 7.213, 9.754], [0.846, 8.879, 5.162], [0.297, 6.124, 11.904], [8.918, 4.305, 6.151], [6.482, 2.14, 11.729], [3.507, 0.305, 23.774], [10.127, 7.303, 22.311], [5.993, 2.053, 22.011], [9.032, 5.462, 19.543], [5.991, 5.552, 22.018], [2.124, 7.418, 20.413], [7.362, 9.694, 19.199], [3.863, 8.756, 18.386], [4.783, 3.833, 20.172], [2.88, 5.113, 15.838], [0.742, 9.051, 22.018], [5.197, 7.152, 20.25], [0.74, 5.554, 22.024], [1.965, 3.294, 16.264], [6.37, 8.992, 16.642], [2.214, 2.054, 23.403], [2.159, 5.542, 19.975], [8.756, 3.802, 23.779], [8.716, 2.058, 21.815], [2.022, 3.44, 19.726], [10.091, 0.27, 20.241], [3.469, 2.06, 21.819], [4.472, 0.183, 20.151], [10.127, 3.803, 22.308], [3.672, 2.229, 19.485], [7.175, 7.421, 14.623], [3.521, 6.718, 16.778], [0.36, 2.065, 19.322], [5.992, 9.052, 22.015], [5.589, 6.239, 17.102], [7.306, 4.254, 19.737], [3.468, 9.051, 21.822], [3.505, 3.802, 23.777], [8.714, 5.552, 21.822], [2.213, 5.552, 23.407], [2.651, 9.252, 19.854], [10.335, 10.233, 13.668], [5.551, 10.064, 18.502], [2.213, 9.051, 23.406], [7.396, 7.142, 16.669], [8.756, 0.305, 23.769], [8.754, 7.303, 23.781], [7.462, 9.051, 23.403], [8.758, 5.668, 15.927], [10.13, 0.303, 22.302], [6.314, 3.802, 23.828], [3.464, 5.552, 21.821], [7.464, 2.054, 23.399], [3.504, 7.302, 23.776], [4.88, 0.303, 22.304], [6.317, 0.305, 23.829], [1.064, 3.801, 23.835], [7.402, 2.306, 19.864], [7.462, 5.551, 23.406], [7.496, 6.503, 18.649], [9.196, 9.115, 19.582], [1.067, 0.304, 23.829], [1.064, 7.305, 23.838], [6.314, 7.303, 23.831], [9.048, 1.463, 14.526], [5.2, 10.173, 14.233], [0.571, 6.088, 18.648], [4.876, 3.802, 22.303], [8.716, 9.049, 21.82], [10.069, 3.836, 20.24], [2.082, 0.789, 19.537], [0.742, 2.055, 22.015], [4.877, 7.301, 22.305], [5.885, 1.629, 18.712], [5.634, 5.636, 19.205], [8.863, 1.915, 18.782], [2.082, 2.364, 14.556], [1.548, 7.459, 16.656], [9.283, 4.424, 17.69], [5.218, 2.305, 16.12], [0.82, 2.075, 17.399], [3.919, 2.746, 13.694], [9.68, 0.596, 14.1], [0.778, 8.913, 18.736], [2.267, 0.234, 17.045], [9.546, 4.839, 16.524], [1.548, 1.667, 12.417], [3.488, 2.719, 17.517], [3.547, 5.728, 18.593], [1.483, 9.2, 10.097], [9.357, 7.927, 17.542], [1.175, 6.093, 14.473]]}, "structure_after_r2SCAN": {"cell_angstrom": [10.5, 10.5, 29.0], "elements": "Si Si O O Si O O Si O Si Si Si O O O O Si Si O O O O Si O O O O O Si O Si O O O O O Si O Si O Si O O O O O O O O O Si O Si Si Si Si O Si O O O O O Si Si O O O O O O Si O Hf O Hf O O O O O O O O O Hf O Hf Hf O O O O O O Hf Hf O Hf Hf O O O O O O Hf Hf O Hf Hf Hf O O Hf O Hf O O Hf O Hf O O Hf Hf O Hf O O O O O O Hf O O O O Hf O Hf O O O O Ag O Ag C O Ag C Ag O O Ag O Ag", "tags": "011000010001101000101101010110100101011010111000000101110001111011010101222121111121211212211212111121122221112122212222222212112221112211221111111111111111111", "positions_angstrom": [[4.136, 7.156, 6.361], [6.846, 7.51, 12.861], [5.515, 2.959, 12.67], [8.192, 3.64, 8.679], [0.783, 10.255, 6.013], [3.46, 0.611, 9.045], [5.888, 6.121, 8.579], [4.472, 6.222, 11.642], [10.328, 5.417, 7.958], [1.398, 2.364, 6.506], [1.23, 7.497, 5.932], [4.553, 9.429, 15.32], [8.292, 7.199, 12.133], [1.045, 3.868, 6.082], [3.329, 2.536, 10.543], [9.166, 0.664, 8.878], [3.33, 0.616, 7.437], [4.938, 7.411, 8.976], [5.7, 6.351, 12.643], [4.761, 0.127, 6.898], [5.738, 1.802, 10.174], [3.565, 8.212, 15.002], [5.347, 4.935, 7.557], [4.305, 0.075, 11.484], [4.253, 4.158, 8.467], [6.79, 0.7, 12.287], [7.31, 9.97, 7.114], [1.526, 6.961, 9.807], [9.289, 6.483, 11.133], [4.71, 5.647, 6.242], [8.713, 3.568, 10.192], [0.608, 2.029, 7.887], [0.932, 1.259, 5.377], [0.928, 0.648, 10.32], [3.703, 7.352, 7.92], [4.64, 4.815, 10.895], [5.804, 9.42, 7.182], [7.832, 2.815, 11.27], [-0.198, 7.563, 17.425], [8.168, 1.87, 6.732], [0.012, 1.496, 9.333], [9.794, 10.191, 6.609], [8.95, 7.269, 19.807], [6.225, 8.738, 12.007], [2.902, 6.33, 12.158], [0.265, 6.257, 5.489], [1.03, 7.616, 7.561], [5.348, 8.243, 6.114], [2.071, 10.156, 7.031], [5.714, 8.797, 8.686], [7.937, 3.423, 7.106], [10.155, 2.854, 10.159], [8.584, 0.428, 7.356], [4.242, 1.212, 10.32], [3.599, 4.016, 9.972], [1.72, 5.983, 11.109], [6.418, 3.913, 6.929], [10.377, 4.962, 6.395], [2.784, 7.264, 5.504], [4.447, 7.378, 10.486], [3.991, 0.162, 16.231], [2.109, 4.644, 10.278], [-0.54, 4.437, 15.445], [0.256, 6.779, 8.726], [5.594, 10.141, 12.45], [8.749, 5.067, 10.716], [2.973, 2.084, 6.808], [9.552, 7.278, 9.7], [0.846, 8.879, 5.162], [0.269, 6.168, 11.855], [8.918, 4.305, 6.151], [6.432, 2.166, 11.675], [2.785, 0.286, 23.288], [9.405, 7.283, 21.824], [5.271, 2.034, 21.524], [8.362, 5.433, 19.085], [5.269, 5.533, 21.531], [1.429, 7.406, 19.907], [6.686, 9.754, 18.803], [3.146, 8.73, 17.87], [4.026, 3.868, 19.697], [2.228, 5.222, 15.428], [0.02, 9.032, 21.532], [4.486, 7.161, 19.762], [0.018, 5.534, 21.537], [1.407, 3.38, 15.846], [5.734, 8.934, 16.38], [1.492, 2.034, 22.916], [1.533, 5.53, 19.493], [8.034, 3.782, 23.293], [7.995, 2.039, 21.328], [1.298, 3.44, 19.202], [9.372, 0.282, 19.76], [2.748, 2.041, 21.332], [3.731, 0.149, 19.677], [9.405, 3.784, 21.821], [2.98, 2.223, 19.03], [7.02, 7.766, 14.395], [2.925, 6.822, 16.343], [-0.318, 2.049, 18.78], [5.27, 9.033, 21.529], [4.963, 6.247, 16.656], [6.608, 4.202, 19.224], [2.746, 9.032, 21.335], [2.783, 3.783, 23.29], [7.992, 5.533, 21.336], [1.491, 5.532, 22.921], [1.951, 9.24, 19.361], [8.904, 11.224, 14.819], [4.877, 10.063, 18.091], [1.491, 9.032, 22.919], [6.821, 7.144, 16.333], [8.034, 0.286, 23.283], [8.032, 7.283, 23.294], [6.74, 9.032, 22.917], [8.082, 5.624, 15.473], [9.408, 0.284, 21.816], [5.593, 3.782, 23.342], [2.742, 5.533, 21.334], [6.742, 2.034, 22.913], [2.782, 7.283, 23.289], [4.158, 0.284, 21.818], [5.595, 0.285, 23.342], [0.342, 3.782, 23.348], [6.825, 2.264, 19.375], [6.74, 5.532, 22.919], [6.826, 6.518, 18.292], [8.502, 9.105, 19.151], [0.345, 0.284, 23.342], [0.342, 7.286, 23.352], [5.592, 7.284, 23.345], [7.262, 2.286, 15.341], [5.083, 10.111, 13.959], [-0.092, 6.066, 18.166], [4.154, 3.783, 21.817], [7.994, 9.03, 21.334], [9.308, 3.756, 19.759], [1.382, 0.788, 19.006], [0.02, 2.035, 21.529], [4.155, 7.281, 21.818], [5.208, 1.62, 18.331], [4.956, 5.628, 18.752], [8.193, 1.861, 18.177], [1.699, 2.415, 14.191], [0.9, 7.544, 16.24], [8.633, 4.405, 17.236], [4.89, 2.446, 15.987], [0.195, 2.133, 16.878], [3.657, 2.71, 13.494], [8.089, 1.5, 15.095], [0.078, 8.928, 18.306], [1.64, 0.269, 16.481], [8.889, 4.808, 16.064], [1.208, 1.539, 12.311], [2.891, 2.752, 17.072], [2.889, 5.75, 18.104], [1.698, 9.201, 9.994], [8.697, 7.899, 17.12], [0.364, 6.346, 14.297]]}, "run_times": ["melt and quench of 2 cells with the learned potential PET-MAD, 64 runs (159 atoms): 2,135 to 7,452 s each on 4 vCPUs (AMD EPYC, Intel Xeon).", "r²SCAN relaxation, 126 runs (159 atoms): 114 to 886 s each on 16 vCPUs (AMD EPYC, Intel Xeon).", "HSE06 single point, 4 runs (159 atoms): 567 to 666 s each on 16 vCPUs (AMD EPYC, Intel Xeon)."]}